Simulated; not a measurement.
{"formula": "LiAg3Ru2O6", "space_group": "C2/m", "property": "magnetic ground state among collinear orders", "method": {"name": "r²SCAN", "program": "dft", "known_error": "On oxides and halides that come out as metals without a U in our tests, it told rightly whether a magnet has a net moment or is an antiferromagnet in 25 of 44, and gave moments to 32 of 38 that have no magnetic order. Its competing phases and elements may have used one too. Put on one zero, their energies agreed within 0.13 meV per atom in nine of ten, but about one magnetic run in fifty ended in another state."}, "notes": ["The moments are spins alone, and a site's is that within a sphere whose radius is about 0.4 of its atom's shortest bond. That holds only a third to three quarters of a 4d or 5d ion's spin.", "A label such as O1 counts that element's sites, in the structure's order.", "Without a U, r²SCAN can turn an insulating oxide or halide with moments into a metal.", "r²SCAN can give a metal moments that are too large, or that the real one lacks, and can choose the wrong order."], "caution": "Some of these results are doubtful; see the notes after them.", "values": {"magnetic_order": "ferromagnetic", "kind_of_order_is_decided_in_this_method": false, "net_moment_μB_per_formula_unit": 4.0, "magnetisation_T": 0.32, "site_moments_μB": {"Ru": 1.18, "O1": 0.13, "O2": 0.13}, "spin_polarisation_at_fermi_level_percent": -100, "whole_band_gap_of_the_insulating_spin_eV": 1.56, "list_of_orders": [{"order": "parallel spins", "energy_meV_per_magnetic_atom": 0}, {"order": "spins opposed in none of the Ru–Ru pairs at 2.99 Å, all at 6.57 Å and all at 7.22 Å", "energy_meV_per_magnetic_atom": 4.0}, {"order": "spins opposed in 1/3 of the Ru–Ru pairs at 2.99 Å, none at 6.57 Å and half at 7.22 Å", "energy_meV_per_magnetic_atom": 19.3}, {"order": "spins opposed in 1/3 of the Ru–Ru pairs at 2.99 Å, 1/4 at 6.57 Å and half at 7.22 Å", "energy_meV_per_magnetic_atom": 20}, {"order": "spins opposed in all of the Ru–Ru pairs at 2.99 Å, half at 6.57 Å and half at 7.22 Å", "energy_meV_per_magnetic_atom": 75}]}, "structure": {"cell": {"a": 5.174, "b": 8.957, "c": 6.569, "beta": 105.13}, "sites": [["Li", "2a", 0, 0, 0], ["Ag", "2d", 0, 0.5, 0.5], ["Ag", "4h", 0, 0.1682, 0.5], ["Ru", "4g", 0, 0.3331, 0], ["O", "4i", 0.4059, 0, 0.1684], ["O", "8j", 0.1187, 0.1742, 0.8318]], "relaxed_in": "r²SCAN", "starting_structure": "a measured one from the Crystallography Open Database"}, "ground_state": {"method": "r²SCAN", "program": "dft", "energy_above_hull_meV_per_atom": 0}, "notes_on_the_results": {"notes": ["By their coarse meshes of k-points, the list's energies can be several meV off.", "The polarisation is averaged over about 0.1 eV, and is negative since it favours the minority spin.", "The magnetic order is undecided, since the lowest states are too close to rank with confidence. The values are for one of them.", "This is the lowest state found from 14 collinear starts. The list's distances and energies, per Ru, are from rougher runs with fewer k-points, on the structure relaxed from parallel spins. The list leaves out further states, from +48 up.", "It is a half-metal, with its gap in the majority spin.", "The ground state leaves out spin–orbit coupling, which is strong on Ru, and can change or remove the moments, and with them the order and any gap."]}}